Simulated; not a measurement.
{"formula": "Ti4CrTc5", "space_group": "P4/mmm", "property": "orbital make-up of the electronic states", "method": {"name": "r²SCAN, with Löwdin's projections of the states", "program": "our DFT code", "known_error": "In our tests on 61 crystals, our DFT code and VASP agreed within 0.05 eV on a centre and 1 point on a share nine times in ten, but another choice of orbitals often changes a share by 10 to 60% of itself, and typically moves a centre by 0.1 eV, or by 0.3 for an early metal's d and 0.7 for a metal's p."}, "notes": ["Our DFT code projects the states on free atoms' orbitals, made orthogonal by Löwdin's method, and our own script averages over energy, so counts and shares are approximate.", "A shell's centre is the mean energy of the middle 80% of its filled states, over all its element's atoms, and its marks are the means around their 10% and 90% points. Its count includes its share of the bonds, so a formally empty shell has one too.", "Energies are from the Fermi level, and states are counted down to −12 eV, or −17 for Ti 3d and Cr 3d. A shell may have gaps between its marks, so its centre is a mean and needn't be a level. Weight in a distant band can pull a mark far out, and the centre too.", "Densities of states are of both spins, and are converged to about 5%, except beside narrow peaks and in dips. Those at the Fermi level are averaged over about 0.1 eV, so beside a steep edge they take in its tail.", "The rest of the states lies in shells that aren't named, such as most elements' outer s, or in no orbital, as between the atoms. Most metals' empty p shells aren't projected on, so their neighbours' counts and shares take in part of that weight.", "The remaining notes are on the crystal's structure and ground state.", "r²SCAN puts the magnetic metals Cr, Fe and Co too low in energy beside many of their compounds, so one that has been made can seem unstable, most of all where that element is among its competing phases."], "caution": "The crystal's structure or ground state is in some doubt; see the notes after the results.", "structure": {"cell": {"a": 3.057, "c": 15.388}, "sites": [["Ti", "2g", 0, 0, 0.198], ["Ti", "2g", 0, 0, 0.3987], ["Cr", "1a", 0, 0, 0], ["Tc", "1d", 0.5, 0.5, 0.5], ["Tc", "2h", 0.5, 0.5, 0.0927], ["Tc", "2h", 0.5, 0.5, 0.2962]], "relaxed_in": "r²SCAN", "starting_structure": "a calculated one from the Open Quantum Materials Database"}, "values": {"filled_shells": {"Ti 3d": {"electrons_per_atom": 2.9, "centre_eV": -1.91, "lower_mark_eV": -3.7, "upper_mark_eV": -0.5}, "Cr 3d": {"electrons_per_atom": 5.1, "centre_eV": -2.5, "lower_mark_eV": -4.3, "upper_mark_eV": -0.8}, "Tc 4d": {"electrons_per_atom": 6.2, "centre_eV": -2.28, "lower_mark_eV": -4.0, "upper_mark_eV": -0.7}}, "states_at_the_fermi_level_per_eV_per_atom": 0.76, "mean_states_per_eV_per_atom_in_ranges_from_the_fermi_level": {"−1.5 to 0 eV": 1.18, "−0.3 to 0 eV": 0.74, "0 to 0.3 eV": 0.72, "0 to 1.5 eV": 0.78}, "shares_at_the_fermi_level_percent": {"Tc 4d": 53, "Ti 3d": 24, "Cr 3d": 8, "the rest": 15}, "states_at_the_fermi_level_per_eV_per_atom_of_its_element": {"Ti 3d": 0.45, "Cr 3d": 0.63, "Tc 4d": 0.8}}, "ground_state": {"method": "r²SCAN", "program": "our DFT code", "energy_above_hull_meV_per_atom": 52, "magnetic_order": "ferrimagnetic", "kind_of_order_is_decided_in_this_method": false}, "notes_on_the_results": {"notes": ["Within 1.5 eV of the Fermi level the density of states, per eV and atom and averaged over about 0.1 eV, is highest (1.45) at −1.30 eV. Within 1.5 eV of the Fermi level it is lowest (0.46) at +0.35 eV.", "The remaining notes are on the crystal's structure and ground state.", "The magnetic order is undecided, since the lowest states are too close to rank with confidence. DFT often gives a metal weak moments that the real one lacks, so this one's may not be real."]}, "run_times": {"this_property": ["Our DFT code, r²SCAN single point with density of states (10 atoms, 432 k-points, 2,205-point k-mesh for the density of states, spin-polarised): 77 s on 16 vCPUs (Intel Xeon)."]}}